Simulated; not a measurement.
{"material": "amorphous Nb₀.₉Hf₀.₁O₂.₄₅ on monolayer WS₂", "family": "amorphous insulators on monolayer channels", "design": {"channel": "WS2", "host": "Nb", "guest": "Hf", "share": 0.1, "nitrogen": 0}, "what": "one periodic stack of amorphous Nb₀.₉Hf₀.₁O₂.₄₅ and monolayer WS₂, with two interfaces", "formula": "Hf3Nb28W12H8O80S24", "method": "A stack is periodic, with one perfect trigonal prismatic sheet of 12 formula units between the two faces of a film of the insulator. The film was melted and quenched alone by the learned potential PET-MAD, with every mass set to 25 u, and four hydrogens on each face, which extra anions balance (two H₂O in an oxide). Restraints kept it within 21 Å, the anions apart, and each hydrogen on an anion near its face. That potential, with D3's dispersion, laid the sheet on the film and set the stack's height. Then r²SCAN+rVV10 relaxed its atoms for up to about eight steps at Γ, and r²SCAN at one other k-point lined up the sheet and the film's middle by the potentials at their atoms. The insulator's edges are medians over 6 cells of the glass alone, which PET-MAD quenched and r²SCAN relaxed. They are from PBE0 with 1/ε∞ of exact exchange, in one snapshot of PET-MAD's zero-point and 300 K vibrations. The sheet is cut from the 2H crystal, as r²SCAN+rVV10 relaxes that. Its edges are the free sheet's in HSE06, each moved as spin–orbit coupling moves r²SCAN's. The code is our DFT code, but for the crystal, the spin–orbit shifts and the glass's ε∞, which are VASP's.", "check_against_measurements": {"summary": "This method failed its check, against 20 barriers for holes by photoemission on MoS₂ and WS₂ of one or more layers. A change of insulator was 1.31 eV off (root mean square), where 0.5 was allowed and predicting no change gives 1.28. The values were 1.0 eV off, and the worst, one each of TiO₂ and ZnO, 2.5 eV. Three changes of channel on silica were 0.95 eV off, against 0.57. Six conduction edges by internal photoemission were from 0.4 eV too low to 1.4 eV too high. These figures are from before hydrogen was tethered to the anions in the melt. The channel's gap, which the barrier for electrons subtracts, is unchecked, as are the density, the permittivity and the bonds.", "properties": {}}, "caveats": ["The barriers rest on the dipoles of the film's faces, which the potential and the assumed amount of hydrogen set, and the standard errors leave that out. The potential feels no long-range field, and nothing keeps a film unpolarised. So a stack's barriers are for the film's middle, between faces whose own can differ by 2 eV. An insulator that is grown on a sheet may meet it quite differently, and its screening of the sheet's gap isn't included.", "A stack has a gap if r²SCAN gives it over 0.3 eV at its one k-point. The others are averaged in, and the mean is unsound if they are the majority.", "By our own rule, a cell is partly crystallised if its cations' strongest Bragg peak is over half a perfect crystal's. Glassy ones have 0.15 to 0.4 of it, and some lie between.", "The hybrid's gaps of these glasses can miss those of real films by about 2 eV either way. Silica's is 9.9 eV against a measured 8.9 (Afanas'ev and Stesmans, 2000).", "The quick quench leaves defects in some films, such as molecules of water, or silicon with under four anions."], "this_stack": {"electron_barrier_ev": -0.066, "hole_barrier_ev": 3.33, "r2scan_gap_at_one_k_point_ev": 1.399}, "mean_of_all_stacks": {"electron_barrier_ev": 0.0, "hole_barrier_ev": 3.264, "percent_with_a_gap": 100.0}, "partly_crystallised": false, "strongest_bragg_peak_of_the_cations": 0.231, "closest_pair_across_without_hydrogen": {"atoms": "S–O", "angstrom": 3.01}, "hydrogens_on_no_anion": 0, "oxygens_with_two_or_more_hydrogens": 0, "quench_ps": 14.7, "structure_from_learned_potential": {"lattice_angstrom": [[10.97, 0.0, 0.0], [-5.485, 9.5, 0.0], [0.0, 0.0, 26.315]], "sites_fractional": [["W", 0.1766, 0.6752, 0.0586], ["S", 0.843, 0.3426, 0.9983], ["S", 0.8417, 0.3409, 0.1171], ["W", 0.3425, 0.0079, 0.0576], ["S", 0.0102, 0.6768, 0.0006], ["S", 0.0088, 0.675, 0.1179], ["W", 0.1762, 0.1762, 0.0577], ["S", 0.8433, 0.8411, 0.9989], ["S", 0.8413, 0.8416, 0.1174], ["W", 0.342, 0.508, 0.0577], ["S", 0.0091, 0.1752, 0.9981], ["S", 0.009, 0.1749, 0.117], ["W", 0.5092, 0.8415, 0.0578], ["S", 0.1754, 0.5095, 0.9986], ["S", 0.1758, 0.5082, 0.1175], ["W", 0.509, 0.3428, 0.0571], ["S", 0.1752, 0.0082, 0.999], ["S", 0.1773, 0.0099, 0.1173], ["W", 0.6757, 0.6744, 0.058], ["S", 0.3421, 0.3422, 0.9979], ["S", 0.3433, 0.3425, 0.1169], ["W", 0.8432, 0.0086, 0.0575], ["S", 0.5096, 0.6752, 0.9985], ["S", 0.5092, 0.675, 0.1171], ["W", 0.6769, 0.1751, 0.0572], ["S", 0.3423, 0.8409, 0.9987], ["S", 0.3436, 0.8427, 0.1173], ["W", 0.8421, 0.5076, 0.0582], ["S", 0.5093, 0.1745, 0.9981], ["S", 0.5098, 0.1763, 0.1156], ["W", 0.0093, 0.8426, 0.0588], ["S", 0.6777, 0.5094, 0.9982], ["S", 0.6751, 0.5076, 0.1168], ["W", 0.0092, 0.3416, 0.0577], ["S", 0.6759, 0.0077, 0.9981], ["S", 0.6763, 0.0084, 0.1167], ["O", 0.6609, 0.5001, 0.4789], ["Nb", 0.2581, 0.8392, 0.8346], ["O", 0.9694, 0.5462, 0.6388], ["O", 0.8557, 0.3324, 0.8261], ["Nb", 0.8834, 0.9738, 0.7393], ["O", 0.7722, 0.0659, 0.7712], ["O", 0.2094, 0.6208, 0.7052], ["O", 0.7316, 0.5082, 0.5706], ["O", 0.5397, 0.1249, 0.7398], ["Nb", 0.795, 0.683, 0.5093], ["Nb", 0.6711, 0.3495, 0.53], ["Nb", 0.9678, 0.2289, 0.8189], ["O", 0.5921, 0.6478, 0.5237], ["Nb", 0.3893, 0.8392, 0.4709], ["O", 0.8017, 0.6466, 0.6726], ["O", 0.5219, 0.8283, 0.5127], ["O", 0.2922, 0.3305, 0.4471], ["Nb", 0.1585, 0.4509, 0.5698], ["O", 0.0982, 0.7545, 0.3197], ["O", 0.2408, 0.2454, 0.6514], ["O", 0.3105, 0.4831, 0.5263], ["O", 0.0306, 0.3367, 0.7571], ["Nb", 0.6585, 0.0539, 0.716], ["O", 0.2031, 0.2155, 0.3653], ["O", 0.8088, 0.0206, 0.6792], ["O", 0.5281, 0.0582, 0.2201], ["O", 0.3107, 0.071, 0.431], ["O", 0.7927, 0.2939, 0.576], ["O", 0.2818, 0.582, 0.6143], ["O", 0.5122, 0.3056, 0.2523], ["Nb", 0.8357, 0.1937, 0.6183], ["Nb", 0.5307, 0.166, 0.4], ["O", 0.2346, 0.8905, 0.7635], ["O", 0.5041, 0.5597, 0.4207], ["Nb", 0.4556, 0.1002, 0.6298], ["O", 0.1128, 0.6424, 0.8207], ["Nb", 0.4538, 0.4712, 0.4889], ["Nb", 0.8864, 0.3792, 0.3347], ["O", 0.094, 0.5561, 0.5395], ["O", 0.405, 0.8256, 0.8455], ["O", 0.5235, 0.8631, 0.7153], ["Hf", 0.9444, 0.7106, 0.3691], ["O", 0.4837, 0.9648, 0.419], ["O", 0.4737, 0.5018, 0.3093], ["O", 0.3054, 0.0502, 0.6816], ["O", 0.8349, 0.4112, 0.4889], ["O", 0.9277, 0.5461, 0.9015], ["O", 0.5521, 0.7737, 0.621], ["O", 0.7133, 0.2519, 0.3838], ["O", 0.7961, 0.7664, 0.5798], ["O", 0.9026, 0.5244, 0.7434], ["O", 0.1612, 0.8402, 0.8967], ["O", 0.6203, 0.077, 0.6395], ["O", 0.2512, 0.4734, 0.3732], ["O", 0.7701, 0.195, 0.2854], ["Nb", 0.1464, 0.0384, 0.6415], ["O", 0.9622, 0.6834, 0.536], ["O", 0.1458, 0.0639, 0.4986], ["O", 0.7372, 0.3909, 0.295], ["O", 0.5136, 0.2864, 0.6505], ["O", 0.0272, 0.4976, 0.2899], ["O", 0.3603, 0.87, 0.6388], ["O", 0.8161, 0.2588, 0.686], ["O", 0.6912, 0.6043, 0.2263], ["O", 0.3649, 0.0627, 0.8323], ["O", 0.0655, 0.8359, 0.6286], ["O", 0.0259, 0.9174, 0.385], ["O", 0.0012, 0.0807, 0.794], ["Nb", 0.7674, 0.5943, 0.743], ["O", 0.9412, 0.5223, 0.3845], ["O", 0.852, 0.1195, 0.8745], ["Nb", 0.3965, 0.4203, 0.3726], ["Nb", 0.4048, 0.3564, 0.6917], ["O", 0.2901, 0.0687, 0.5874], ["O", 0.5524, 0.2147, 0.4707], ["Nb", 0.6538, 0.8225, 0.5651], ["Hf", 0.0097, 0.449, 0.7011], ["O", 0.5932, 0.4506, 0.737], ["O", 0.4161, 0.5224, 0.6887], ["O", 0.0575, 0.4284, 0.4533], ["Nb", 0.579, 0.19, 0.2732], ["Nb", 0.3723, 0.7278, 0.6676], ["O", 0.492, 0.3124, 0.3778], ["O", 0.7984, 0.5923, 0.8165], ["O", 0.0125, 0.1399, 0.445], ["O", 0.3293, 0.2409, 0.7525], ["O", 0.1284, 0.3447, 0.8585], ["O", 0.0322, 0.3408, 0.6321], ["O", 0.5341, 0.1639, 0.5612], ["Nb", 0.0093, 0.5766, 0.4761], ["Nb", 0.9777, 0.069, 0.5227], ["O", 0.036, 0.9928, 0.7018], ["Nb", 0.3589, 0.0846, 0.7636], ["Nb", 0.9113, 0.6624, 0.6153], ["Nb", 0.1031, 0.3304, 0.4109], ["Nb", 0.6402, 0.5078, 0.2812], ["Hf", 0.3538, 0.1155, 0.5122], ["O", 0.027, 0.2545, 0.5392], ["O", 0.3307, 0.9228, 0.5152], ["Nb", 0.1475, 0.0808, 0.4173], ["O", 0.0328, 0.0439, 0.5869], ["O", 0.7891, 0.0267, 0.5674], ["O", 0.7853, 0.7842, 0.7545], ["O", 0.7707, 0.6374, 0.3313], ["Nb", 0.9205, 0.5214, 0.8301], ["O", 0.4541, 0.3291, 0.5297], ["O", 0.923, 0.6876, 0.448], ["O", 0.4711, 0.0875, 0.3268], ["O", 0.2053, 0.6981, 0.4503], ["O", 0.8404, 0.8771, 0.4934], ["O", 0.9653, 0.2707, 0.3597], ["H", 0.5166, 0.0767, 0.1849], ["H", 0.0791, 0.6014, 0.2932], ["H", 0.174, 0.8466, 0.3113], ["H", 0.7786, 0.1126, 0.2901], ["H", 0.1853, 0.9222, 0.917], ["H", 0.2089, 0.4257, 0.8443], ["H", 0.7518, 0.0791, 0.878], ["H", 0.9908, 0.6415, 0.9132]]}, "structure_after_r2scan": {"lattice_angstrom": [[10.97, 0.0, 0.0], [-5.485, 9.5, 0.0], [0.0, 0.0, 26.315]], "sites_fractional": [["W", 0.2174, 0.6978, 0.0595], ["S", 0.8843, 0.3646, 0.9991], ["S", 0.8832, 0.3637, 0.1187], ["W", 0.3839, 0.0309, 0.059], ["S", 0.0508, 0.6988, 0.0012], ["S", 0.0499, 0.6972, 0.1192], ["W", 0.2176, 0.1987, 0.0592], ["S", 0.8845, 0.8645, 0.9996], ["S", 0.8831, 0.8645, 0.1191], ["W", 0.3838, 0.5313, 0.0591], ["S", 0.0504, 0.198, 0.9993], ["S", 0.0506, 0.198, 0.1187], ["W", 0.5506, 0.8646, 0.059], ["S", 0.217, 0.5316, 0.9995], ["S", 0.217, 0.5306, 0.1189], ["W", 0.5504, 0.3656, 0.0585], ["S", 0.2169, 0.0312, 1.0], ["S", 0.2185, 0.0323, 0.1191], ["W", 0.7174, 0.6978, 0.0592], ["S", 0.3833, 0.3651, 0.9991], ["S", 0.3845, 0.3653, 0.1187], ["W", 0.884, 0.0311, 0.059], ["S", 0.5507, 0.6979, 0.9994], ["S", 0.5506, 0.6979, 0.1187], ["W", 0.7178, 0.1979, 0.0585], ["S", 0.3835, 0.864, 0.9994], ["S", 0.384, 0.864, 0.1187], ["W", 0.8832, 0.5304, 0.0591], ["S", 0.5502, 0.1978, 0.9991], ["S", 0.5519, 0.2, 0.1176], ["W", 0.0504, 0.8651, 0.0599], ["S", 0.7177, 0.5318, 0.9991], ["S", 0.7168, 0.5305, 0.1183], ["W", 0.0503, 0.3644, 0.059], ["S", 0.7174, 0.0307, 0.9992], ["S", 0.7173, 0.0314, 0.1185], ["O", 0.6437, 0.4886, 0.478], ["Nb", 0.2503, 0.8361, 0.8307], ["O", 0.9569, 0.5412, 0.6382], ["O", 0.8458, 0.3321, 0.8279], ["Nb", 0.8773, 0.9725, 0.7393], ["O", 0.7625, 0.0649, 0.7688], ["O", 0.198, 0.612, 0.7063], ["O", 0.717, 0.5028, 0.5692], ["O", 0.52, 0.1111, 0.728], ["Nb", 0.7793, 0.6715, 0.5084], ["Nb", 0.655, 0.3379, 0.5305], ["Nb", 0.9545, 0.2265, 0.8192], ["O", 0.5776, 0.6369, 0.5237], ["Nb", 0.3748, 0.8272, 0.4699], ["O", 0.7867, 0.6382, 0.6722], ["O", 0.5062, 0.8143, 0.5114], ["O", 0.2759, 0.3228, 0.4485], ["Nb", 0.1437, 0.4453, 0.5709], ["O", 0.0887, 0.7455, 0.3201], ["O", 0.2306, 0.2429, 0.6471], ["O", 0.2948, 0.4674, 0.5294], ["O", 0.0147, 0.3309, 0.7572], ["Nb", 0.6484, 0.0421, 0.7127], ["O", 0.1923, 0.2089, 0.3668], ["O", 0.8008, 0.0157, 0.6773], ["O", 0.5099, 0.046, 0.2219], ["O", 0.299, 0.0654, 0.4321], ["O", 0.7811, 0.2897, 0.5755], ["O", 0.2645, 0.5849, 0.6129], ["O", 0.4993, 0.2981, 0.2529], ["Nb", 0.8288, 0.1893, 0.6162], ["Nb", 0.5181, 0.1574, 0.4006], ["O", 0.215, 0.8895, 0.7615], ["O", 0.4881, 0.5508, 0.4219], ["Nb", 0.4476, 0.0936, 0.6328], ["O", 0.0976, 0.6423, 0.8176], ["Nb", 0.4391, 0.4609, 0.4901], ["Nb", 0.8726, 0.3708, 0.3345], ["O", 0.078, 0.5473, 0.5382], ["O", 0.3961, 0.8177, 0.8348], ["O", 0.5181, 0.8503, 0.7155], ["Hf", 0.9347, 0.7029, 0.3687], ["O", 0.4709, 0.9575, 0.4198], ["O", 0.4629, 0.4951, 0.3108], ["O", 0.2888, 0.0434, 0.6805], ["O", 0.8192, 0.4037, 0.4883], ["O", 0.9251, 0.559, 0.9012], ["O", 0.5376, 0.7647, 0.6201], ["O", 0.701, 0.2464, 0.3851], ["O", 0.7813, 0.7586, 0.5797], ["O", 0.886, 0.5184, 0.7429], ["O", 0.1676, 0.8416, 0.8955], ["O", 0.6146, 0.0691, 0.6368], ["O", 0.2364, 0.4648, 0.3736], ["O", 0.7557, 0.1865, 0.2863], ["Nb", 0.1341, 0.0325, 0.6395], ["O", 0.9479, 0.6764, 0.5351], ["O", 0.1319, 0.0563, 0.4987], ["O", 0.7239, 0.3823, 0.2951], ["O", 0.5009, 0.2816, 0.6486], ["O", 0.0157, 0.49, 0.2912], ["O", 0.3543, 0.8672, 0.6425], ["O", 0.806, 0.2539, 0.6836], ["O", 0.6763, 0.598, 0.2265], ["O", 0.3672, 0.0608, 0.8274], ["O", 0.0482, 0.8303, 0.6271], ["O", 0.0156, 0.9094, 0.3862], ["O", 0.9918, 0.0787, 0.7934], ["Nb", 0.7512, 0.5884, 0.7433], ["O", 0.9293, 0.5146, 0.3851], ["O", 0.8351, 0.1095, 0.8719], ["Nb", 0.3837, 0.4124, 0.3731], ["Nb", 0.3912, 0.3535, 0.6889], ["O", 0.2807, 0.0584, 0.5885], ["O", 0.5403, 0.2047, 0.4721], ["Nb", 0.6397, 0.8136, 0.5644], ["Hf", 0.9939, 0.4439, 0.7015], ["O", 0.5763, 0.4461, 0.7353], ["O", 0.4026, 0.5206, 0.6848], ["O", 0.0438, 0.4191, 0.4539], ["Nb", 0.5648, 0.1812, 0.2733], ["Nb", 0.3614, 0.7181, 0.6693], ["O", 0.478, 0.3051, 0.3802], ["O", 0.7776, 0.5816, 0.8164], ["O", 0.9977, 0.1316, 0.4461], ["O", 0.315, 0.2364, 0.7491], ["O", 0.1154, 0.3387, 0.8586], ["O", 0.0241, 0.3386, 0.6333], ["O", 0.5217, 0.1536, 0.5626], ["Nb", 0.9934, 0.5672, 0.4753], ["Nb", 0.9597, 0.0617, 0.5218], ["O", 0.0294, 0.9944, 0.701], ["Nb", 0.3469, 0.0814, 0.7597], ["Nb", 0.8946, 0.6546, 0.6149], ["Nb", 0.0895, 0.3225, 0.4111], ["Nb", 0.6281, 0.5007, 0.2809], ["Hf", 0.3398, 0.1042, 0.5138], ["O", 0.0025, 0.2449, 0.5421], ["O", 0.319, 0.9127, 0.5146], ["Nb", 0.1352, 0.073, 0.4187], ["O", 0.0193, 0.0386, 0.5854], ["O", 0.7741, 0.0181, 0.5652], ["O", 0.7799, 0.7829, 0.7543], ["O", 0.7632, 0.6301, 0.3306], ["Nb", 0.9076, 0.521, 0.8311], ["O", 0.4411, 0.3184, 0.5307], ["O", 0.9044, 0.6782, 0.4476], ["O", 0.4589, 0.0818, 0.328], ["O", 0.1876, 0.6915, 0.4493], ["O", 0.8231, 0.8674, 0.4939], ["O", 0.9503, 0.2618, 0.3604], ["H", 0.4948, 0.0529, 0.1861], ["H", 0.0692, 0.5943, 0.2942], ["H", 0.174, 0.8296, 0.3109], ["H", 0.7642, 0.1034, 0.2887], ["H", 0.1938, 0.9209, 0.9177], ["H", 0.201, 0.4199, 0.8471], ["H", 0.7358, 0.0609, 0.879], ["H", 0.9949, 0.6534, 0.9127]]}, "definitions": "The barrier for holes is the channel's valence edge less the insulator's, and that for electrons is the insulator's conduction edge less the channel's. By our own rule, the glass's valence edge passes over one filled level for every 20 anions, which in oxides usually puts it 0.2 to 0.7 eV under the highest, and with nitrogen can put it further. Its conduction edge passes over up to as many empty levels that are spread over fewer than ten atoms.", "run_times": ["r²SCAN and HSE06 on the channel in our DFT code, 2 runs (3 to 12 atoms): 22 to 28 s each on 16 vCPUs (AMD EPYC, Intel Xeon).", "melt, quench and vibrations of the glass with PET-MAD, 6 runs (100 atoms): 1,700 to 2,120 s each on 4 vCPUs (AMD EPYC).", "r²SCAN relaxation of the glass in our DFT code, 6 runs (100 atoms): 446 to 1,122 s each on 16 vCPUs (AMD EPYC, Intel Xeon).", "levels of the glass in our DFT code, once with HSE06 and twice with dielectric-dependent PBE0, 6 runs (100 atoms): 338 to 763 s each on 16 vCPUs (AMD EPYC, Intel Xeon).", "melt and quench of the film with PET-MAD, 16 runs (119 atoms): 1,902 to 2,332 s each on 4 vCPUs (AMD EPYC).", "relaxation of the sheet on the film with PET-MAD and D3, 16 runs (155 atoms): 352 to 698 s each on 4 vCPUs (AMD EPYC).", "r²SCAN+rVV10 relaxation of the stack in our DFT code, 16 runs (155 atoms): 66 to 136 s each on 16 vCPUs (AMD EPYC)."]}